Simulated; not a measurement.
{"formula": "HfRu6P4", "space_group": "P-6m2", "property": "electric field gradients and quadrupole couplings", "method": {"name": "r²SCAN", "program": "dft", "known_error": "In our tests on 74 crystals, 83 quadrupole couplings of various elements lay typically 10% from the measured ones, and within 25% four times in five, though small ones can be far off."}, "notes": ["The gradients are for atoms at rest. Vzz is the tensor's principal value of largest size. A coupling is the size of eQVzz/h, for the isotope's tabulated quadrupole moment Q (Stone, IAEA, INDC(NDS)-0833, 2021). A site's number counts its element's sites in the structure's order.", "Spin–orbit coupling is left out, which can move the gradients at and beside Hf. In our tests it moved some heavy elements' by next to nothing, and Bi's in Bi₂Se₃ by over half."], "caution": "Some of these results are doubtful; see the notes after them.", "structure": {"cell": {"a": 6.847, "c": 3.688}, "sites": [["Hf", "1a", 0, 0, 0], ["Ru", "3j", 0.5339, 0.4661, 0], ["Ru", "3k", 0.195, 0.805, 0.5], ["P", "1c", "1/3", "2/3", 0], ["P", "3k", 0.8116, 0.1884, 0.5]], "relaxed_in": "r²SCAN", "starting_structure": "a calculated one, made by putting other elements into a structure from the Materials Project or the Crystallography Open Database and relaxing it with the learned potential PET-OMat"}, "values": {"sites": {"Hf": {"Vzz_1e21_V_per_m2": -7.66, "asymmetry": 0.0, "Vzz_axis": "along c", "isotope": "177Hf", "quadrupole_coupling_size_MHz": 624, "highest_NQR_line_MHz": 134}, "Ru1": {"Vzz_1e21_V_per_m2": -7.58, "asymmetry": 0.97, "isotope": "101Ru", "quadrupole_coupling_size_MHz": 84.3, "highest_NQR_line_MHz": 22.4}, "Ru2": {"Vzz_1e21_V_per_m2": -5.17, "asymmetry": 0.16, "isotope": "101Ru", "quadrupole_coupling_size_MHz": 57.5, "highest_NQR_line_MHz": 17.2}, "P1": {"Vzz_1e21_V_per_m2": 1.31, "asymmetry": 0.0}, "P2": {"Vzz_1e21_V_per_m2": -3.33, "asymmetry": 0.59}}}, "ground_state": {"method": "r²SCAN", "program": "dft", "energy_above_hull_meV_per_atom": 8, "magnetic_order": "none"}, "notes_on_the_results": {"notes": ["At Ru1, Ru2, P1 and P2, a coarser mesh of k-points may change the gradient by up to a quarter, or by 0.04 × 10²¹ V/m² where it is small.", "Where the asymmetry is near 1, Vzz's sign and axis say little."]}, "run_times": {"this_property": ["r²SCAN single point with electric field gradients (11 atoms, 1,700 k-points): 14 s on 16 vCPUs (AMD EPYC).", "r²SCAN single point with electric field gradients (11 atoms, 896 k-points): 17 s on 4 vCPUs (AMD EPYC).", "Together these used 4.9 vCPU-minutes."]}}